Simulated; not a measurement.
{"formula": "YPt4In4", "space_group": "P6_3/mmc", "property": "plasma frequency and Fermi velocity", "method": {"name": "r²SCAN", "program": "The DFT code and BoltzTraP2 26.3.1", "known_error": "In our tests on 28 metals, its plasma frequencies missed the measured ones by 13% in the median and were mostly too high, most of all in the magnets Fe and FeSn, at 1.7 and 2.6 times the measured."}, "notes": ["BoltzTraP2 interpolated the bands from 770 irreducible k-points. The sums over the Fermi surface are at 300 K, without spin–orbit coupling. The plasma frequency is Drude's, unscreened. All electrons are taken to have one mean free path λ, which isn't calculated. Correlations that make electrons heavier are left out."], "structure": {"cell": {"a": 4.567, "c": 20.069}, "sites": [["Y", "2c", "1/3", "2/3", 0.25], ["Pt", "4f", "1/3", "2/3", 0.0946], ["Pt", "4f", "1/3", "2/3", 0.6799], ["In", "4e", 0, 0, 0.1414], ["In", "4f", "1/3", "2/3", 0.5417]], "relaxed_in": "r²SCAN", "starting_structure": "a calculated one from the Materials Cloud three-dimensional crystals database, as copied in the data set Massive Atomic Diversity"}, "values": {"plasma_frequency_eV": 5.01, "rms_fermi_velocity_1e5_m_per_s": 7.22, "resistivity_times_mean_free_path_1e-16_ohm_m2": 15.2, "lowest_plasma_frequency_eV": 2.4, "highest_plasma_frequency_eV": 5.89, "resistivity_times_mean_free_path_along_best_axis_1e-16_ohm_m2": 11.2, "resistivity_times_mean_free_path_along_worst_axis_1e-16_ohm_m2": 54.8}, "ground_state": {"method": "r²SCAN", "program": "dft", "energy_above_hull_meV_per_atom": 0, "magnetic_order": "none"}, "notes_on_the_results": {"notes": ["The plasma frequency is 5.89 eV in the ab plane and 2.40 along c, with a root mean square of 5.01.", "The resistivity times λ is 11.2 × 10⁻¹⁶ Ω m² in the ab plane and 54.8 along c, with a harmonic mean of 15.2."]}, "run_times": {"this_property": ["r²SCAN single point with band energies, 9 runs (18 atoms, 162 k-points): from 11 s (bands at 28 k-points) to 68 s (bands at 770 k-points) on 16 vCPUs (AMD EPYC), summing to 5.5 min.", "BoltzTraP2, band interpolation and Boltzmann transport, 5 runs (18 atoms, 10 bands): from 6 s (28 irreducible k-points) to 10 s (770 irreducible k-points) on 4 vCPUs (Intel Xeon), summing to 36 s.", "Together these used 90 vCPU-minutes."]}}